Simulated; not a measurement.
{"formula": "C7H3Br2NO5", "space_group": "P2_1/c", "property": "electric field gradients and quadrupole couplings", "method": {"name": "r²SCAN+rVV10", "program": "dft", "known_error": "In our tests on 74 crystals, 83 quadrupole couplings of various elements lay typically 10% from the measured ones, and within 25% four times in five, though small ones can be far off."}, "notes": ["The gradients are for atoms at rest. Vzz is the tensor's principal value of largest size. A coupling is the size of eQVzz/h, for the isotope's tabulated quadrupole moment Q (Stone, IAEA, INDC(NDS)-0833, 2021). A site's number counts its element's sites in the structure's order.", "Our tests had no ²H, and no ¹⁴N in a molecule. Where water or a CH₃, NH₃ or NH₄ group turns, a measured coupling is an average, and can be far smaller."], "caution": "Some of these results are doubtful; see the notes after them.", "values": {"sites": {"C1": {"Vzz_1e21_V_per_m2": -2.65, "asymmetry": 0.94}, "C2": {"Vzz_1e21_V_per_m2": 3.07, "asymmetry": 0.33}, "C3": {"Vzz_1e21_V_per_m2": -2.7, "asymmetry": 0.39}, "C4": {"Vzz_1e21_V_per_m2": -2.57, "asymmetry": 0.78}, "C5": {"Vzz_1e21_V_per_m2": 2.7, "asymmetry": 0.22}, "C6": {"Vzz_1e21_V_per_m2": 1.53, "asymmetry": 0.56}, "C7": {"Vzz_1e21_V_per_m2": 3.67, "asymmetry": 0.55}, "H1": {"Vzz_1e21_V_per_m2": 2.8, "asymmetry": 0.07, "isotope": "2H", "quadrupole_coupling_size_MHz": 0.194, "highest_NQR_line_MHz": 0.149}, "H2": {"Vzz_1e21_V_per_m2": 3.0, "asymmetry": 0.13, "isotope": "2H", "quadrupole_coupling_size_MHz": 0.207, "highest_NQR_line_MHz": 0.162}, "H3": {"Vzz_1e21_V_per_m2": 2.46, "asymmetry": 0.16, "isotope": "2H", "quadrupole_coupling_size_MHz": 0.17, "highest_NQR_line_MHz": 0.134}, "O1": {"Vzz_1e21_V_per_m2": 14.0, "asymmetry": 0.42, "isotope": "17O", "quadrupole_coupling_size_MHz": 8.64, "highest_NQR_line_MHz": 2.51}, "O2": {"Vzz_1e21_V_per_m2": -12.6, "asymmetry": 0.43, "isotope": "17O", "quadrupole_coupling_size_MHz": 7.8, "highest_NQR_line_MHz": 2.26}, "O3": {"Vzz_1e21_V_per_m2": -20.4, "asymmetry": 0.91, "isotope": "17O", "quadrupole_coupling_size_MHz": 12.6, "highest_NQR_line_MHz": 3.39}, "O4": {"Vzz_1e21_V_per_m2": 12.5, "asymmetry": 0.18, "isotope": "17O", "quadrupole_coupling_size_MHz": 7.75, "highest_NQR_line_MHz": 2.31}, "O5": {"Vzz_1e21_V_per_m2": -21.0, "asymmetry": 0.78, "isotope": "17O", "quadrupole_coupling_size_MHz": 13.0, "highest_NQR_line_MHz": 3.57}, "N": {"Vzz_1e21_V_per_m2": -1.88, "asymmetry": 0.59, "isotope": "14N", "quadrupole_coupling_size_MHz": 0.927, "highest_NQR_line_MHz": 0.833}, "Br1": {"Vzz_1e21_V_per_m2": 79.4, "asymmetry": 0.14, "Vzz_axis": "towards a neighbouring C", "isotope": "79Br", "quadrupole_coupling_size_MHz": 592, "highest_NQR_line_MHz": 297}, "Br2": {"Vzz_1e21_V_per_m2": 80.4, "asymmetry": 0.14, "Vzz_axis": "towards a neighbouring C", "isotope": "79Br", "quadrupole_coupling_size_MHz": 600, "highest_NQR_line_MHz": 301}}}, "structure": {"cell": {"a": 7.577, "b": 14.936, "c": 8.401, "beta": 110.07}, "sites": [["C", "4e", 0.0806, 0.1091, 0.2604], ["C", "4e", 0.1035, 0.021, 0.3093], ["C", "4e", 0.1792, 0.1781, 0.3685], ["C", "4e", 0.2213, 0.5018, 0.9725], ["C", "4e", 0.2981, 0.1526, 0.5321], ["C", "4e", 0.3147, 0.063, 0.5878], ["C", "4e", 0.4053, 0.0388, 0.7715], ["H", "4e", 0.0274, 0.5308, 0.723], ["H", "4e", 0.2329, 0.1996, 0.9052], ["H", "4e", 0.3933, 0.0231, 0.068], ["O", "4e", 0.1555, 0.2387, 0.8121], ["O", "4e", 0.3207, 0.0538, 0.87], ["O", "4e", 0.3911, 0.2013, 0.1006], ["O", "4e", 0.4362, 0.0039, 0.1905], ["O", "4e", 0.4696, 0.6943, 0.7227], ["N", "4e", 0.4126, 0.2187, 0.6434], ["Br", "4e", 0.0901, 0.6399, 0.4541], ["Br", "4e", 0.2449, 0.6247, 0.0295]], "relaxed_in": "r²SCAN+rVV10", "starting_structure": "a measured one from the Crystallography Open Database"}, "ground_state": {"method": "r²SCAN+rVV10", "program": "dft", "energy_above_hull_meV_per_atom": 401, "magnetic_order": "none"}, "notes_on_the_results": {"notes": ["By Löwdin's projections, Br1's p orbital along the axis of Vzz holds 1.16 electrons, and the two across it 1.93 each on average; Br2's p orbital along the axis of Vzz holds 1.16 electrons, and the two across it 1.94 each on average. These counts move charge from anions to cations, so they compare only between sites with like neighbours, and to about 0.03 electron. In our tests such counts followed large changes of a gradient, but not always those of about 10%.", "Where the asymmetry is near 1, Vzz's sign and axis say little.", "The remaining notes are on the crystal's structure and ground state.", "In our tests on crystals of molecules, so narrow a gap in r²SCAN+rVV10 was typically 25 to 40% narrower than HSE06's, which may itself be too narrow."]}, "run_times": {"this_property": ["r²SCAN+rVV10 single point with electric field gradients (72 atoms, 48 k-points): 52 s on 16 vCPUs (Intel Xeon).", "r²SCAN+rVV10 single point (72 atoms, 48 k-points): 79 s on 16 vCPUs (Intel Xeon).", "Together these used 35 vCPU-minutes."]}}